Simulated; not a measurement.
{"material": "amorphous Sn₇₂In₁₇Ga₁₁ oxide", "family": "amorphous oxide semiconductors", "design": {"base": "Sn", "second": "In", "second_percent": 17, "third": "Ga", "third_percent": 11, "fourth": null, "fourth_percent": 0}, "nominal_atomic_percent": {"Ga": 3.85, "In": 5.94, "O": 65.03, "Sn": 25.17}, "method": "One cell of this glass, which learned potentials quenched from the melt and DFT then relaxed. One cell's values scatter about the glass's. Springs kept the hot anions from pairing. So fast a quench leaves more disorder than a real glass has, and the composition may really crystallise or unmix. VASP then calculated the cells in r²SCAN+rVV10 at one k-point, without spin. A cell counts as relaxed if no force is over 0.15 eV/Å. A learned potential proposes how the ions follow a strain or a field, and directions in which it slides are pinned. That can leave one cell's modulus a fifth too high. The moduli are Voigt's averages, an upper bound. Neighbours are counted within 1.32 times the cation's usual distance to its three nearest anions, and their means are over the cations. The mean bond length averages each kind of bond's median. The formation energy is from the elements' crystals and molecules, whose runs had their own cutoff and k-meshes, with no correction. The electrons' responses are plain r²SCAN's. ε∞ is from our DFT code, by perturbation theory on a 3×3×3 mesh, with the cells as VASP had relaxed them. The ions' part of κ is VASP's, with Born charges from a finite field at one k-point. The spectrum is VASP's, of independent electrons on a 3×3×3 mesh, with the empty bands raised by HSE06's shift. Tauc's line is fitted where α is 30,000 to 200,000 per cm, and no gap is given where it ends well below the cells' lowest transitions. The index is at 633 nm, from our DFT code's ε∞, with that spectrum's dispersion.", "check_against_measurements": {"summary": "Against measurements on dense films and bulk glasses of oxides and oxynitrides, this method's mean error, and its root-mean-square error in a change, were: density 1% low and 5% (45 cases); Young's modulus 18% low and 21% (29 cases); index 1% high and 3% (34 cases); dielectric constant κ 3% low and 37% (76 cases); Tauc gap 13% low and 23% (31 cases, and 1 with no value). Over amorphous materials of all sorts, they were 1% high and 2% for 50 bond lengths, and 1% high and 13% for 53 coordination numbers. No formation energy or thermal conductivity was compared. Those cases had ε∞ from VASP's finite field at one k-point, so the index and κ with our DFT code's ε∞ haven't been compared with measurements.", "properties": {"density": {"bar": "met", "least_change_taken_as_resolved": "12%"}, "Young's modulus": {"bar": "missed, with an error in a change of 21% (23% among films), against a bar of 11% and 64% for predicting no change", "least_change_taken_as_resolved": "26%"}, "refractive index": {"bar": "missed, with an error in a change of 4.1% among films, against a bar of 3.5% and 19% for predicting no change", "least_change_taken_as_resolved": "7%"}, "dielectric constant κ": {"bar": "missed, with an error in a change of 37% (45% among films), against a bar of 15% and 90% for predicting no change", "least_change_taken_as_resolved": "57%"}, "mean bond length": {"bar": "missed, with an error in a change of 2.7% among films, against a bar of 2% and 22% for predicting no change", "least_change_taken_as_resolved": "4%"}, "mean coordination number": {"bar": "missed, with an error in a change of 13% (15% among films), against a bar of 10% and 69% for predicting no change", "least_change_taken_as_resolved": "17%"}}}, "atoms_in_the_cell": {"Ga": 4, "In": 6, "O": 67, "Sn": 26}, "density_g_per_cm3": 6.321, "youngs_modulus_gpa": 116.464, "mean_coordination": 5.639, "mean_bond_length_angstrom": 2.059, "formation_energy_ev_per_atom": -1.741, "static_dielectric_constant": 13.689, "refractive_index": 2.114, "tauc_gap_ev": 2.22, "bulk_modulus_gpa": 108.721, "shear_modulus_gpa": 44.066, "electronic_dielectric_constant": 4.223, "hse06_gap_between_levels_at_gamma_ev": 2.138, "failures": [], "structure_from_the_learned_potential": {"cubic_cell_side_angstrom": 11.062, "positions_angstrom": {"Ga": [[10.363, 4.286, 9.826], [10.78, 6.457, 4.712], [6.921, 1.231, 4.216], [1.397, 6.078, 0.715]], "In": [[1.11, 4.783, 6.83], [7.036, 0.051, 7.48], [5.553, 6.315, 6.091], [7.691, 5.676, 10.534], [5.141, 10.655, 1.85], [10.185, 9.63, 7.351]], "O": [[7.077, 9.593, 8.934], [1.692, 4.822, 2.149], [9.181, 8.845, 0.282], [7.469, 5.663, 6.738], [10.354, 10.37, 9.495], [8.111, 0.932, 9.2], [0.32, 2.138, 2.466], [1.378, 5.628, 4.879], [9.22, 3.757, 2.252], [7.889, 7.34, 3.476], [9.507, 8.153, 8.672], [6.816, 10.212, 0.509], [3.959, 6.852, 4.843], [0.034, 9.868, 2.14], [2.564, 9.46, 4.061], [0.698, 4.397, 11.014], [9.304, 5.657, 9.186], [1.826, 1.705, 10.712], [0.577, 9.728, 5.977], [5.752, 2.512, 4.982], [3.751, 2.934, 9.105], [9.341, 0.874, 0.76], [6.474, 4.87, 4.443], [3.964, 9.193, 9.513], [3.545, 3.789, 4.297], [6.092, 6.987, 10.682], [5.605, 9.481, 3.547], [8.783, 3.54, 10.58], [10.699, 6.315, 6.57], [8.344, 2.596, 5.045], [10.995, 3.374, 5.697], [6.516, 4.528, 9.135], [9.011, 0.166, 6.824], [10.995, 7.114, 0.5], [4.496, 4.698, 10.815], [3.583, 2.816, 1.583], [8.731, 9.702, 3.186], [2.777, 6.665, 10.572], [2.586, 5.686, 8.034], [2.4, 3.098, 6.959], [4.661, 8.613, 0.973], [10.923, 7.503, 3.278], [3.561, 0.676, 5.873], [10.376, 1.157, 4.499], [4.866, 6.797, 8.152], [2.509, 7.228, 2.11], [4.583, 0.563, 10.79], [4.535, 5.483, 2.428], [3.017, 10.754, 1.591], [6.286, 2.068, 7.515], [6.725, 3.959, 1.929], [5.044, 4.299, 6.796], [1.549, 9.285, 0.1], [2.585, 0.269, 8.634], [8.161, 1.269, 2.861], [1.169, 8.381, 8.568], [8.474, 6.244, 1.308], [5.965, 8.336, 5.861], [3.334, 9.014, 6.78], [0.289, 3.534, 8.491], [8.774, 8.346, 6.1], [0.589, 1.06, 7.37], [6.537, 2.314, 10.931], [8.715, 3.21, 7.548], [6.872, 10.865, 5.369], [5.624, 1.464, 2.745], [9.52, 5.141, 4.28]], "Sn": [[8.073, 2.462, 1.222], [4.004, 2.611, 5.979], [2.849, 5.72, 3.591], [1.545, 3.009, 1.216], [7.91, 5.336, 3.037], [4.215, 8.876, 4.913], [2.825, 10.692, 10.559], [2.089, 10.666, 6.716], [10.968, 8.542, 10.155], [4.427, 4.885, 8.756], [3.008, 7.689, 8.46], [7.461, 2.764, 9.112], [5.794, 8.971, 10.331], [9.425, 8.014, 2.092], [9.95, 0.253, 2.756], [1.769, 2.152, 8.674], [5.09, 3.477, 3.035], [7.453, 8.996, 4.627], [1.892, 9.195, 2.219], [8.564, 10.573, 10.488], [8.983, 6.737, 7.422], [9.981, 1.834, 6.517], [10.191, 3.167, 3.889], [4.366, 6.611, 0.757], [7.108, 3.684, 6.196], [4.549, 2.567, 10.916]]}}, "structure_relaxed_by_dft": {"cubic_cell_side_angstrom": 11.043, "positions_angstrom": {"Ga": [[10.35, 4.279, 9.807], [10.752, 6.471, 4.724], [6.919, 1.234, 4.21], [1.397, 6.068, 0.721]], "In": [[1.106, 4.774, 6.822], [7.015, 0.038, 7.461], [5.54, 6.308, 6.094], [7.673, 5.655, 10.528], [5.121, 10.648, 1.862], [10.183, 9.614, 7.342]], "O": [[7.056, 9.572, 8.921], [1.683, 4.8, 2.163], [9.159, 8.835, 0.286], [7.456, 5.652, 6.716], [10.351, 10.364, 9.486], [8.106, 0.926, 9.169], [0.322, 2.133, 2.459], [1.373, 5.631, 4.88], [9.209, 3.747, 2.256], [7.849, 7.329, 3.467], [9.465, 8.149, 8.674], [6.805, 10.216, 0.516], [3.961, 6.849, 4.83], [0.047, 9.862, 2.131], [2.585, 9.461, 4.052], [0.722, 4.38, 10.984], [9.284, 5.649, 9.172], [1.785, 1.672, 10.688], [0.576, 9.67, 5.939], [5.736, 2.502, 4.978], [3.721, 2.931, 9.108], [9.346, 0.881, 0.75], [6.455, 4.852, 4.423], [3.953, 9.18, 9.504], [3.528, 3.78, 4.283], [6.1, 6.993, 10.681], [5.603, 9.451, 3.534], [8.773, 3.53, 10.567], [10.677, 6.301, 6.587], [8.322, 2.594, 5.031], [10.981, 3.366, 5.695], [6.504, 4.515, 9.122], [8.986, 0.151, 6.8], [10.96, 7.085, 0.486], [4.508, 4.695, 10.807], [3.577, 2.812, 1.577], [8.727, 9.687, 3.18], [2.785, 6.655, 10.544], [2.587, 5.674, 8.015], [2.394, 3.082, 6.946], [4.639, 8.603, 0.99], [10.897, 7.497, 3.268], [3.54, 0.67, 5.821], [10.354, 1.156, 4.493], [4.869, 6.789, 8.157], [2.495, 7.212, 2.108], [4.571, 0.561, 10.761], [4.535, 5.483, 2.431], [3.003, 10.757, 1.593], [6.273, 2.064, 7.502], [6.718, 3.969, 1.901], [5.022, 4.291, 6.787], [1.549, 9.257, 0.097], [2.587, 0.258, 8.596], [8.143, 1.258, 2.84], [1.157, 8.357, 8.553], [8.469, 6.229, 1.31], [5.969, 8.328, 5.873], [3.324, 8.987, 6.773], [0.292, 3.515, 8.474], [8.775, 8.319, 6.071], [0.574, 1.04, 7.348], [6.535, 2.289, 10.906], [8.706, 3.206, 7.533], [6.852, 10.842, 5.354], [5.615, 1.482, 2.727], [9.499, 5.137, 4.29]], "Sn": [[8.064, 2.461, 1.216], [3.987, 2.605, 5.952], [2.841, 5.715, 3.591], [1.552, 2.993, 1.21], [7.901, 5.329, 3.039], [4.226, 8.871, 4.918], [2.803, 10.681, 10.536], [2.077, 10.637, 6.672], [10.942, 8.527, 10.139], [4.416, 4.876, 8.746], [3.003, 7.674, 8.457], [7.456, 2.755, 9.092], [5.778, 8.972, 10.328], [9.402, 7.998, 2.082], [9.939, 0.26, 2.743], [1.763, 2.13, 8.651], [5.094, 3.491, 3.033], [7.447, 8.979, 4.616], [1.898, 9.185, 2.216], [8.553, 10.562, 10.471], [8.956, 6.732, 7.418], [9.949, 1.825, 6.496], [10.193, 3.171, 3.886], [4.369, 6.602, 0.757], [7.088, 3.676, 6.19], [4.557, 2.565, 10.901]]}}, "run_times": ["r²SCAN response to a field in our DFT code, 4 runs (100 to 103 atoms): 27 to 34 s each on one H100."]}